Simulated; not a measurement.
{"formula": "Rb2ZrF6", "space_group": "P-3m1", "property": "relaxed structure and ground state", "method": {"name": "MS2", "program": "VASP 6.6.1", "in_general": "The crystal is relaxed with density functional theory in VASP, a plane-wave PAW code, using MS2, a meta-GGA functional, with spin. DFT starts from a learned potential's guess (PET-MAD or PET-OMat) where that lies near the starting structure, and from the starting structure too where the guess goes far. A few collinear magnetic orders are tried wherever a moment survives, and the relaxation keeps the starting symmetry unless such an order lowers it. All this is at 0 K, for perfectly ordered crystals, without zero-point energy, spin–orbit coupling, a Hubbard U or long-range dispersion forces. VASP gives the energies, forces and stresses, and our own optimiser moves the atoms and the cell, with the stress corrected for the finite cutoff. In our tests, runs on one structure settled in states up to 0.17 eV per atom apart, and volumes were up to 8% too small."}, "values": {"volume_Å3_per_atom": 17.37, "density_g_per_cm3": 4.0, "formation_energy_eV_per_atom": -3.391, "band_gap_eV": 7.33, "least_direct_gap_eV": 7.34, "magnetic_order": "none"}, "structure": {"cell": {"a": 6.139, "c": 4.789}, "sites": [["Rb", "2d", "1/3", "2/3", 0.3052], ["Zr", "1a", 0, 0, 0], ["F", "6i", 0.1588, 0.8412, 0.7701]], "relaxed_in": "MS2", "starting_structure": "a measured one from the Crystallography Open Database", "before_relaxation": {"space_group": "P-3m1", "cell": {"a": 6.16, "c": 4.82}, "sites": [["Rb", "2d", "1/3", "2/3", 0.309], ["Zr", "1a", 0, 0, 0], ["F", "6i", 0.167, 0.833, 0.794]]}}, "measured": ["Measured at an unlisted temperature: a = 6.160 Å and c = 4.820 Å (Bode and Teufer, Zeitschrift für anorganische und allgemeine Chemie 283, 18, 1956; COD 1534286). The relaxed volume is 1.3% smaller. In the measured cell, the relaxed fractional coordinates put every atom within 0.15 Å of its measured place."], "notes_on_the_results": {"notes": ["Relaxed Rb₂ZrF₆: space group P-3m1, 9 atoms in the primitive cell, 17.37 Å³ per atom, 4.00 g/cm³", "Neighbours: Rb has 12 F (3 at 2.90, 6 at 3.09 and 3 at 3.16 Å) [RbF₁₂ anticuboctahedron]. Zr has 6 F at 2.02 Å [ZrF₆ octahedron, angles 87 to 93°]. F has 1 Zr at 2.02 Å and 4 Rb (1 at 2.90, 2 at 3.09 and 1 at 3.16 Å). The shortest Rb–Zr distance is 3.83 Å.", "Formation energy: −3.391 eV per atom, from bcc Rb (space group Im-3m), hcp Zr (space group P6_3/mmc) and F₂ molecules.", "Magnetism: no moments survive from a start with parallel spins.", "Band gap (MS2): 7.33 eV, indirect, from a point near k = (0, 0.26, 0.33) to Γ. The least direct gap is 7.34 eV, at Γ. Here k is in the reciprocal axes of the conventional cell."]}, "run_times": {"this_calculation": ["VASP, MS2 single point, 2 runs (9 atoms): 2.7 min (175 k-points) and 4.4 min (36 k-points, spin-polarised, light settings) on 4 vCPUs (AMD EPYC).", "The learned potential PET-OMat, finite-difference Hessian to precondition DFT's relaxation (9 atoms): 8 s on 4 vCPUs (AMD EPYC).", "VASP, MS2 relaxation (9 atoms, 36 k-points, 3 steps): 2.7 min on 4 vCPUs (AMD EPYC).", "VASP, MS2 single point with band energies (9 atoms, 80 k-points, bands at 84 k-points): 5.1 min on 4 vCPUs (AMD EPYC).", "Together these used 60 vCPU-minutes."]}}